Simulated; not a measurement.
{"material": "amorphous Ge₁₃Te₆₀Se₂₇", "family": "selector and phase-change alloys", "design": {"base": "Te", "second": "Ge", "second_percent": 13, "third": "Se", "third_percent": 27, "fourth": null, "fourth_percent": 0}, "nominal_atomic_percent": {"Ge": 13.0, "Se": 27.0, "Te": 60.0}, "method": "One cell of this glass, which learned potentials quenched from the melt and DFT then relaxed. One cell's values scatter about the glass's. The melts were cooled under a load, which was chosen to bring six trial glasses near their measured densities. So fast a quench leaves more disorder than a real glass has, and the composition may really crystallise or unmix. VASP then calculated the cells in r²SCAN+rVV10 at one k-point, without spin. A cell counts as relaxed if no force is over 0.15 eV/Å. A learned potential proposes how the ions follow a strain or a field, and directions in which it slides are pinned. That can leave one cell's modulus a fifth too high. The moduli are Voigt's averages, an upper bound. Neighbours are counted within 0.4 Å of the sum of their covalent radii but not across four-membered rings, and their means are over the atoms. The mean bond length averages each kind of bond's median. The formation energy is from the elements' crystals and molecules, whose runs had their own cutoff and k-meshes, with no correction. The electrons' responses are plain r²SCAN's. The spectrum is of independent electrons on a finer mesh, with the empty bands raised by HSE06's shift. Tauc's line is fitted where α is 100,000 to 400,000 per cm. The index is at 1550 nm, from that spectrum alone. The index leaves out the defects' absorption, below the Tauc gap or under 0.25 eV in r²SCAN. A nearly gapless cell's index can be a fifth from the others'.", "check_against_measurements": {"summary": "Against measurements on chalcogenide films and glasses, this method's mean error, and its root-mean-square error in a change, were: density 3% low and 4% (32 cases, and 1 with no value); Young's modulus 14% low and 20% (32 cases); index 7% high and 11% (18 cases); dielectric constant κ 4% high and 24% (8 cases, and 2 with no value); Tauc gap 22% low and 29% (27 cases). Over amorphous materials of all sorts, they were 1% high and 2% for 50 bond lengths, and 1% high and 13% for 53 coordination numbers. Between like materials the Tauc gap did no better than predicting no change. There were too few cases to judge dielectric constant κ. No formation energy or thermal conductivity was compared.", "properties": {"density": {"bar": "met", "least_change_taken_as_resolved": "10%"}, "Young's modulus": {"bar": "missed, with an error in a change of 20%, against a bar of 13% and 44% for predicting no change", "least_change_taken_as_resolved": "22%"}, "refractive index": {"bar": "missed, with an error in a change of 11%, against a bar of 3.5% and 22% for predicting no change", "least_change_taken_as_resolved": "13%"}, "mean bond length": {"bar": "missed, with an error in a change of 2.7% among films, against a bar of 2% and 22% for predicting no change", "least_change_taken_as_resolved": "4%"}, "mean coordination number": {"bar": "missed, with an error in a change of 13% (15% among films), against a bar of 10% and 69% for predicting no change", "least_change_taken_as_resolved": "17%"}}, "failed": {"Tauc gap, between like materials": "an error in a change of 29%, against a bar of 9% and 24% for predicting no change"}}, "atoms_in_the_cell": {"Ge": 13, "Se": 27, "Te": 60}, "density_g_per_cm3": 5.198, "youngs_modulus_gpa": 17.618, "mean_coordination": 2.36, "mean_bond_length_angstrom": 2.615, "formation_energy_ev_per_atom": 0.001, "refractive_index": 3.814, "tauc_gap_ev": 0.854, "bulk_modulus_gpa": 14.982, "shear_modulus_gpa": 6.756, "hse06_gap_between_levels_at_gamma_ev": 0.309, "failures": ["It gave no response to a field. Its gap in r²SCAN is under 0.25 eV, which is too narrow for a finite field."], "structure_from_the_learned_potential": {"cubic_cell_side_angstrom": 15.027, "positions_angstrom": {"Ge": [[5.996, 7.687, 10.05], [8.281, 13.714, 2.78], [6.349, 10.514, 2.631], [9.84, 11.099, 10.235], [7.548, 5.639, 8.234], [11.326, 13.789, 11.992], [6.105, 15.001, 0.005], [10.495, 4.021, 9.875], [6.773, 13.195, 8.68], [9.762, 0.235, 0.002], [8.948, 0.685, 9.676], [11.339, 0.772, 3.321], [13.089, 10.616, 11.314]], "Se": [[3.687, 5.683, 15.018], [7.894, 0.881, 13.737], [6.772, 5.466, 10.483], [11.599, 0.501, 13.583], [8.771, 2.735, 10.862], [9.78, 14.418, 4.482], [11.12, 14.739, 9.801], [7.114, 14.532, 10.612], [7.573, 11.899, 4.103], [9.808, 5.024, 7.841], [9.66, 8.813, 10.935], [10.107, 1.906, 1.636], [7.397, 8.042, 8.139], [6.382, 9.091, 11.951], [8.807, 0.974, 7.318], [9.515, 12.302, 12.278], [12.371, 2.745, 9.119], [8.544, 11.598, 8.3], [13.426, 12.746, 12.335], [13.152, 14.423, 2.682], [11.103, 5.538, 11.591], [6.217, 4.451, 6.612], [4.659, 12.138, 8.882], [6.527, 0.283, 2.345], [12.01, 11.132, 9.256], [0.569, 11.208, 7.573], [9.52, 13.057, 0.838]], "Te": [[13.305, 3.487, 1.007], [7.519, 6.096, 14.239], [11.548, 8.967, 12.686], [3.842, 9.375, 12.463], [5.851, 12.458, 14.47], [10.567, 8.352, 6.476], [0.002, 9.126, 14.837], [5.485, 7.54, 0.606], [1.149, 1.957, 11.388], [13.178, 14.505, 6.728], [14.745, 0.497, 9.265], [3.233, 2.743, 5.292], [14.88, 12.615, 5.487], [5.233, 3.078, 12.441], [2.486, 3.714, 9.319], [7.892, 3.426, 4.913], [4.48, 12.49, 11.556], [10.017, 4.19, 13.599], [2.056, 0.246, 5.665], [1.453, 12.872, 14.94], [3.426, 7.83, 9.529], [0.346, 4.415, 14.499], [0.237, 5.076, 4.706], [11.575, 9.064, 1.719], [11.296, 11.358, 3.249], [0.146, 8.767, 6.925], [3.149, 2.595, 2.528], [1.827, 13.188, 11.326], [11.728, 2.785, 4.892], [2.429, 8.348, 5.402], [4.666, 2.12, 9.914], [14.284, 11.503, 0.98], [13.473, 6.98, 3.48], [14.323, 1.852, 5.582], [7.163, 3.865, 0.797], [7.848, 9.596, 0.735], [3.531, 5.928, 7.533], [0.474, 0.385, 14.754], [0.292, 0.99, 2.443], [2.067, 14.274, 8.6], [12.867, 6.935, 9.303], [9.229, 7.835, 2.601], [5.519, 10.177, 6.508], [4.029, 12.334, 5.572], [14.153, 3.711, 12.035], [6.715, 5.263, 3.128], [1.041, 8.24, 2.283], [1.995, 5.322, 2.324], [6.57, 14.874, 6.709], [3.193, 6.576, 12.565], [11.443, 5.49, 0.547], [4.249, 11.672, 1.579], [14.979, 6.964, 11.152], [4.0, 1.282, 14.121], [10.935, 6.241, 4.673], [13.637, 4.697, 7.881], [2.253, 10.786, 3.969], [0.479, 9.744, 10.9], [5.652, 8.579, 4.224], [12.237, 10.36, 5.616]]}}, "structure_relaxed_by_dft": {"cubic_cell_side_angstrom": 15.079, "positions_angstrom": {"Ge": [[5.953, 7.742, 10.072], [8.299, 13.764, 2.732], [6.488, 10.537, 2.518], [9.729, 11.207, 10.276], [7.571, 5.723, 8.244], [11.183, 13.955, 11.998], [6.095, 0.04, 0.001], [10.455, 4.082, 9.934], [6.719, 13.255, 8.74], [9.735, 0.334, 15.077], [8.861, 0.75, 9.693], [11.345, 0.726, 3.341], [12.935, 10.76, 11.43]], "Se": [[3.883, 5.602, 0.078], [7.859, 1.028, 13.799], [6.751, 5.52, 10.468], [11.494, 0.657, 13.541], [8.74, 2.783, 10.929], [9.717, 14.508, 4.493], [11.033, 14.837, 9.788], [7.015, 14.664, 10.64], [7.646, 11.918, 4.039], [9.821, 5.036, 7.865], [9.589, 8.905, 10.951], [10.161, 1.957, 1.676], [7.37, 8.133, 8.164], [6.332, 9.108, 12.017], [8.754, 0.981, 7.32], [9.385, 12.445, 12.309], [12.381, 2.816, 9.26], [8.539, 11.769, 8.285], [13.271, 12.919, 12.403], [13.133, 14.312, 2.821], [11.058, 5.684, 11.587], [6.298, 4.493, 6.605], [4.688, 12.051, 8.978], [6.503, 0.26, 2.352], [11.926, 11.229, 9.338], [0.87, 11.647, 7.759], [9.589, 13.185, 0.793]], "Te": [[13.483, 3.431, 1.09], [7.756, 6.023, 14.222], [11.347, 9.21, 12.826], [3.84, 9.203, 12.713], [6.028, 12.57, 14.401], [10.786, 8.4, 6.58], [0.311, 8.319, 14.615], [5.7, 7.506, 0.602], [0.931, 1.672, 11.807], [13.235, 14.718, 6.807], [15.015, 0.773, 9.244], [3.765, 2.514, 5.312], [14.957, 12.813, 5.662], [5.101, 3.094, 12.512], [2.442, 3.771, 9.211], [7.963, 3.537, 4.891], [4.421, 12.485, 11.586], [10.273, 4.291, 13.656], [2.123, 0.303, 5.735], [1.214, 12.347, 15.077], [3.372, 7.85, 9.617], [0.553, 4.286, 14.665], [0.223, 4.97, 4.676], [11.759, 9.155, 1.886], [11.423, 11.397, 3.452], [0.223, 9.163, 7.402], [3.319, 2.576, 2.595], [1.877, 13.529, 11.417], [11.765, 2.738, 4.906], [2.16, 8.644, 5.449], [4.56, 2.172, 9.938], [13.997, 10.641, 15.051], [13.555, 7.057, 3.467], [14.425, 1.975, 5.514], [7.398, 3.884, 0.821], [8.02, 9.548, 0.675], [3.482, 5.861, 7.683], [0.374, 14.937, 14.842], [0.145, 0.733, 2.41], [2.267, 14.498, 8.581], [12.932, 7.042, 9.161], [9.358, 7.707, 2.627], [5.449, 10.3, 6.335], [4.12, 12.471, 5.298], [14.243, 3.799, 12.239], [6.936, 5.49, 3.064], [1.006, 8.167, 2.217], [2.088, 5.237, 2.488], [6.504, 14.943, 6.769], [3.363, 6.422, 12.738], [11.784, 5.541, 0.548], [4.421, 11.625, 1.324], [14.882, 7.076, 11.195], [3.914, 1.274, 14.21], [10.96, 6.306, 4.737], [13.682, 4.706, 7.955], [2.093, 10.94, 3.964], [0.25, 9.841, 11.033], [5.528, 8.666, 4.057], [12.649, 10.239, 5.658]]}}, "run_times": ["melt and quench on a learned NEP in LAMMPS, and an anneal on PET-MAD-S 1.6, 6 runs (100 atoms): 1,066 to 1,395 s each on 4 vCPUs (AMD EPYC).", "r²SCAN+rVV10 relaxation in VASP, 6 runs (100 atoms): 949 to 2,752 s each on 16 vCPUs (AMD EPYC).", "r²SCAN response to a field in VASP, with no result, 3 runs: 168 to 14,733 s each on 16 vCPUs (AMD EPYC).", "r²SCAN+rVV10 elastic constants in VASP, 6 runs (100 atoms): 1,258 to 3,462 s each on 16 vCPUs (AMD EPYC, Intel Xeon).", "HSE06 levels in VASP, 4 runs (100 atoms): 191 to 367 s each on 16 vCPUs (AMD EPYC).", "r²SCAN optical spectrum in VASP, 4 runs (100 atoms): 757 to 1,449 s each on 16 vCPUs (AMD EPYC).", "r²SCAN response to a field in VASP (100 atoms): 5,063 s on 16 vCPUs (AMD EPYC).", "r²SCAN+rVV10 force constants in VASP (100 atoms): 632 s on 16 vCPUs (AMD EPYC)."]}